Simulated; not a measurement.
{"formula": "TiNbWZn", "space_group": "P4mm", "property": "orbital make-up of the electronic states", "method": {"name": "r²SCAN, with Löwdin's projections of the states", "program": "our DFT code", "known_error": "In our tests on 61 crystals, our DFT code and VASP agreed within 0.05 eV on a centre and 1 point on a share nine times in ten, but another choice of orbitals often changes a share by 10 to 60% of itself, and typically moves a centre by 0.1 eV, or by 0.3 for an early metal's d and 0.7 for a metal's p."}, "notes": ["Our DFT code projects the states on free atoms' orbitals, made orthogonal by Löwdin's method, and our own script averages over energy, so counts and shares are approximate.", "A shell's centre is the mean energy of the middle 80% of its filled states, over all its element's atoms, and its marks are the means around their 10% and 90% points. Its count includes its share of the bonds, so a formally empty shell has one too.", "In our tests against measurement (in arXiv:1505.05245 and arXiv:2007.11150), r²SCAN put the d states of Zn and Cd 1.6 to 3.2 eV too high.", "Energies are from the Fermi level, and states are counted down to −17 eV. A shell may have gaps between its marks, so its centre is a mean and needn't be a level. Weight in a distant band can pull a mark far out, and the centre too.", "Densities of states are of both spins, and are converged to about 5%, except beside narrow peaks and in dips. Those at the Fermi level are averaged over about 0.1 eV, so beside a steep edge they take in its tail.", "The rest of the states lies in shells that aren't named, such as most elements' outer s, or in no orbital, as between the atoms. Most metals' empty p shells aren't projected on, so their neighbours' counts and shares take in part of that weight.", "These states are calculated without spin–orbit coupling, which would split W 5d."], "structure": {"cell": {"a": 3.263, "c": 6.053}, "sites": [["Ti", "1a", 0, 0, 0], ["Nb", "1a", 0, 0, 0.4901], ["W", "1b", 0.5, 0.5, 0.2474], ["Zn", "1b", 0.5, 0.5, 0.7557]], "relaxed_in": "r²SCAN", "starting_structure": "a calculated one from the Alexandria database"}, "values": {"filled_shells": {"Ti 3d": {"electrons_per_atom": 3.0, "centre_eV": -1.55, "lower_mark_eV": -3.9, "upper_mark_eV": -0.3}, "Nb 4d": {"electrons_per_atom": 4.5, "centre_eV": -2.12, "lower_mark_eV": -4.5, "upper_mark_eV": -0.5}, "W 5d": {"electrons_per_atom": 5.1, "centre_eV": -2.02, "lower_mark_eV": -3.8, "upper_mark_eV": -0.6}, "Zn 3d": {"electrons_per_atom": 9.9, "centre_eV": -7.13, "lower_mark_eV": -7.3, "upper_mark_eV": -7.0}}, "states_at_the_fermi_level_per_eV_per_atom": 0.87, "mean_states_per_eV_per_atom_in_ranges_from_the_fermi_level": {"−1.5 to 0 eV": 1.0, "−0.3 to 0 eV": 0.78, "0 to 0.3 eV": 0.77, "0 to 1.5 eV": 0.68}, "shares_at_the_fermi_level_percent": {"Nb 4d": 32, "Ti 3d": 25, "W 5d": 22, "Zn 3d": 1, "the rest": 21}, "states_at_the_fermi_level_per_eV_per_atom_of_its_element": {"Ti 3d": 0.86, "Nb 4d": 1.12, "W 5d": 0.76, "Zn 3d": 0.023}}, "ground_state": {"method": "r²SCAN", "program": "our DFT code", "energy_above_hull_meV_per_atom": 68, "magnetic_order": "none"}, "notes_on_the_results": {"notes": ["Within 1.5 eV of the Fermi level the density of states, per eV and atom and averaged over about 0.1 eV, is highest (1.56) at the lower end of that range. Within 1.5 eV of the Fermi level it is lowest (0.23) at +0.40 eV."]}, "run_times": {"this_property": ["Our DFT code, r²SCAN single point with density of states (4 atoms, 726 k-points, 4,400-point k-mesh for the density of states): 27 s on 4 vCPUs (AMD EPYC)."]}}